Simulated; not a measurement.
{"series": "A free film of a compound in the phase cubic (Fm-3m) with (110) faces, 12 layers of cations thick, at its crystal's own lattice, bare", "what_changes": "the compound", "about": "These values are gathered from the members' own records, and the series may have further members that aren't given here. A pair of members is compared in the methods that have both. The methods disagree on it if two put it in opposite orders, each by more than any stated margin, and it's otherwise too close to tell if one is within that margin. Signs are counted likewise. A percentage is null where the mean size is within the margin. Agreement between methods doesn't show that they're right.", "quantities": [{"quantity": "the mean surface energy of its two faces, in J/m²", "methods_and_checks": ["Single points, in VASP unless another code is named, on r²SCAN+rVV10 structures that the learned potential PET-MAD searched, at 0 K with static nuclei. One-shot HSE06 is HSE06's energy and levels on r²SCAN+rVV10's orbitals, without self-consistency. r²SCAN+rVV10's bare surface energies, as means over Wulff shapes, against 17 measured on oxides, nearly all by calorimetry on powders: 28% off on average (our mark is 25%), and 7 are too large in size; the changes between them are 79% off (mark 50%), and 37 of 49 go the right way. This missed our marks. The measurements disagree too: monoclinic ZrO2 has 3.45 J/m² by its heat of solution (Radha et al., 2009), and 1.93 by that of adsorbing water (Drazin and Castro, 2015). r²SCAN+rVV10's shifts of the outer atoms, against 18 from diffraction on TiO2, Al2O3, MgO and ZnO: 64% off on average (our mark is 40%), and 12 are too large in size; 16 of 18 have the right sign. This missed our marks. A search with twice the effort, from another seed, found a lower form, by over 0.02 J/m², in 0 of 40 bare films that keep their phase. The largest gain was 0.00 J/m², or 0% of their mean surface energy. The records give the forms so found, but a film with no such start may have missed as much."], "members": [{"member": "HfO2", "note": "It keeps its phase only while its symmetry is held.", "r²SCAN+rVV10": 1.905, "r²SCAN": 1.639, "PBEsol": 1.522, "LDA": 1.747, "one-shot HSE06": 1.51}, {"member": "ZrO2", "note": "It keeps its phase only while its symmetry is held.", "r²SCAN+rVV10": 1.756, "r²SCAN": 1.508, "PBEsol": 1.415, "LDA": 1.652, "one-shot HSE06": 1.42}], "agreement": {"margin": 0.02, "all methods": {"on_each_member's_sign": {"agree": 2, "disagree": 0}, "on_each_pair's_order": {"agree": 1, "disagree": 0}}, "r²SCAN against r²SCAN+rVV10": {"on_each_member's_sign": {"agree": 2, "disagree": 0}, "on_each_pair's_order": {"agree": 1, "disagree": 0}, "mean_difference": -0.257, "mean_absolute_difference_as_percent_of_the_mean_size": 14.0, "mean_absolute_difference_in_changes_between_members_as_percent_of_their_mean_size": 12.1}, "PBEsol against r²SCAN+rVV10": {"on_each_member's_sign": {"agree": 2, "disagree": 0}, "on_each_pair's_order": {"agree": 1, "disagree": 0}, "mean_difference": -0.362, "mean_absolute_difference_as_percent_of_the_mean_size": 19.8, "mean_absolute_difference_in_changes_between_members_as_percent_of_their_mean_size": 28.2}, "LDA against r²SCAN+rVV10": {"on_each_member's_sign": {"agree": 2, "disagree": 0}, "on_each_pair's_order": {"agree": 1, "disagree": 0}, "mean_difference": -0.131, "mean_absolute_difference_as_percent_of_the_mean_size": 7.2, "mean_absolute_difference_in_changes_between_members_as_percent_of_their_mean_size": 36.2}, "one-shot HSE06 against r²SCAN+rVV10": {"on_each_member's_sign": {"agree": 2, "disagree": 0}, "on_each_pair's_order": {"agree": 1, "disagree": 0}, "mean_difference": -0.366, "mean_absolute_difference_as_percent_of_the_mean_size": 20.0, "mean_absolute_difference_in_changes_between_members_as_percent_of_their_mean_size": 39.6}}}, {"quantity": "the film's energy over the compound's usual crystal, in meV per cation", "methods_and_checks": ["Single points, in VASP unless another code is named, on r²SCAN+rVV10 structures that the learned potential PET-MAD searched, at 0 K with static nuclei. One-shot HSE06 is HSE06's energy and levels on r²SCAN+rVV10's orbitals, without self-consistency. r²SCAN+rVV10's bare surface energies, as means over Wulff shapes, against 17 measured on oxides, nearly all by calorimetry on powders: 28% off on average (our mark is 25%), and 7 are too large in size; the changes between them are 79% off (mark 50%), and 37 of 49 go the right way. This missed our marks. The measurements disagree too: monoclinic ZrO2 has 3.45 J/m² by its heat of solution (Radha et al., 2009), and 1.93 by that of adsorbing water (Drazin and Castro, 2015). r²SCAN+rVV10's shifts of the outer atoms, against 18 from diffraction on TiO2, Al2O3, MgO and ZnO: 64% off on average (our mark is 40%), and 12 are too large in size; 16 of 18 have the right sign. This missed our marks. A search with twice the effort, from another seed, found a lower form, by over 0.02 J/m², in 0 of 40 bare films that keep their phase. The largest gain was 0.00 J/m², or 0% of their mean surface energy. The records give the forms so found, but a film with no such start may have missed as much."], "members": [{"member": "HfO2", "note": "It keeps its phase only while its symmetry is held.", "r²SCAN+rVV10": 559.0, "r²SCAN": 539.5, "PBEsol": 487.7, "LDA": 492.3, "one-shot HSE06": 520.3}, {"member": "ZrO2", "note": "It keeps its phase only while its symmetry is held.", "r²SCAN+rVV10": 471.4, "r²SCAN": 453.8, "PBEsol": 411.8, "LDA": 408.5, "one-shot HSE06": 444.0}], "agreement": {"margin": 3.0, "all methods": {"on_each_member's_sign": {"agree": 2, "disagree": 0}, "on_each_pair's_order": {"agree": 1, "disagree": 0}}, "r²SCAN against r²SCAN+rVV10": {"on_each_member's_sign": {"agree": 2, "disagree": 0}, "on_each_pair's_order": {"agree": 1, "disagree": 0}, "mean_difference": -18.5, "mean_absolute_difference_as_percent_of_the_mean_size": 3.6, "mean_absolute_difference_in_changes_between_members_as_percent_of_their_mean_size": 2.2}, "PBEsol against r²SCAN+rVV10": {"on_each_member's_sign": {"agree": 2, "disagree": 0}, "on_each_pair's_order": {"agree": 1, "disagree": 0}, "mean_difference": -65.4, "mean_absolute_difference_as_percent_of_the_mean_size": 12.7, "mean_absolute_difference_in_changes_between_members_as_percent_of_their_mean_size": 13.4}, "LDA against r²SCAN+rVV10": {"on_each_member's_sign": {"agree": 2, "disagree": 0}, "on_each_pair's_order": {"agree": 1, "disagree": 0}, "mean_difference": -64.8, "mean_absolute_difference_as_percent_of_the_mean_size": 12.6, "mean_absolute_difference_in_changes_between_members_as_percent_of_their_mean_size": 4.3}, "one-shot HSE06 against r²SCAN+rVV10": {"on_each_member's_sign": {"agree": 2, "disagree": 0}, "on_each_pair's_order": {"agree": 1, "disagree": 0}, "mean_difference": -33.1, "mean_absolute_difference_as_percent_of_the_mean_size": 6.4, "mean_absolute_difference_in_changes_between_members_as_percent_of_their_mean_size": 12.9}}}, {"quantity": "the film's gap, in eV", "methods_and_checks": ["Single points, in VASP unless another code is named, on r²SCAN+rVV10 structures that the learned potential PET-MAD searched, at 0 K with static nuclei. One-shot HSE06 is HSE06's energy and levels on r²SCAN+rVV10's orbitals, without self-consistency. The crystals' ionisation energies in HSE06, one-shot or self-consistent, against 9 from photoemission on oxides and GaN: 7% off on average (our mark is 10%), and 3 are too large in size; the changes between them are 71% off (mark 50%), and 24 of 27 go the right way. This missed our marks. A search with twice the effort, from another seed, found a lower form, by over 0.02 J/m², in 0 of 40 bare films that keep their phase. The largest gain was 0.00 J/m², or 0% of their mean surface energy. The records give the forms so found, but a film with no such start may have missed as much. One-shot gaps are wider than self-consistent ones by 10% in TiO2, 32% in CeO2, and within 5% of them in our other compounds that had both."], "members": [{"member": "HfO2", "note": "It keeps its phase only while its symmetry is held.", "r²SCAN+rVV10": 3.6, "one-shot HSE06": 4.66}, {"member": "ZrO2", "note": "It keeps its phase only while its symmetry is held.", "r²SCAN+rVV10": 3.44, "one-shot HSE06": 4.62}], "agreement": {"margin": 0.05, "one-shot HSE06 against r²SCAN+rVV10": {"on_each_member's_sign": {"agree": 2, "disagree": 0}, "on_each_pair's_order": {"agree": 0, "disagree": 0, "too_close_to_tell": 1}, "mean_difference": 1.12, "mean_absolute_difference_as_percent_of_the_mean_size": 31.8, "mean_absolute_difference_in_changes_between_members_as_percent_of_their_mean_size": 75.0}}}, {"quantity": "the crystal's ionisation energy through the film's faces, as their mean, in eV", "methods_and_checks": ["Single points, in VASP unless another code is named, on r²SCAN+rVV10 structures that the learned potential PET-MAD searched, at 0 K with static nuclei. One-shot HSE06 is HSE06's energy and levels on r²SCAN+rVV10's orbitals, without self-consistency. The crystals' ionisation energies in HSE06, one-shot or self-consistent, against 9 from photoemission on oxides and GaN: 7% off on average (our mark is 10%), and 3 are too large in size; the changes between them are 71% off (mark 50%), and 24 of 27 go the right way. This missed our marks. A search with twice the effort, from another seed, found a lower form, by over 0.02 J/m², in 0 of 40 bare films that keep their phase. The largest gain was 0.00 J/m², or 0% of their mean surface energy. The records give the forms so found, but a film with no such start may have missed as much. One-shot gaps are wider than self-consistent ones by 10% in TiO2, 32% in CeO2, and within 5% of them in our other compounds that had both."], "members": [{"member": "HfO2", "note": "It keeps its phase only while its symmetry is held.", "r²SCAN+rVV10": 5.57, "one-shot HSE06": 6.27}, {"member": "ZrO2", "note": "It keeps its phase only while its symmetry is held.", "r²SCAN+rVV10": 5.62, "one-shot HSE06": 6.31}], "agreement": {"margin": 0.05, "one-shot HSE06 against r²SCAN+rVV10": {"on_each_member's_sign": {"agree": 2, "disagree": 0}, "on_each_pair's_order": {"agree": 0, "disagree": 0, "too_close_to_tell": 1}, "mean_difference": 0.695, "mean_absolute_difference_as_percent_of_the_mean_size": 12.4, "mean_absolute_difference_in_changes_between_members_as_percent_of_their_mean_size": null}}}, {"quantity": "the mean surface stress, in N/m", "methods_and_checks": ["Single points, in VASP unless another code is named, on r²SCAN+rVV10 structures that the learned potential PET-MAD searched, at 0 K with static nuclei. One-shot HSE06 is HSE06's energy and levels on r²SCAN+rVV10's orbitals, without self-consistency. It hasn't been checked against measurements. A search with twice the effort, from another seed, found a lower form, by over 0.02 J/m², in 0 of 40 bare films that keep their phase. The largest gain was 0.00 J/m², or 0% of their mean surface energy. The records give the forms so found, but a film with no such start may have missed as much."], "members": [{"member": "HfO2", "note": "It keeps its phase only while its symmetry is held.", "r²SCAN+rVV10": 1.91}, {"member": "ZrO2", "note": "It keeps its phase only while its symmetry is held.", "r²SCAN+rVV10": 1.65}]}]}